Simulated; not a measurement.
{"material": "amorphous Hf₅₈Sr₂₉Al₇Zr₆ oxide", "family": "amorphous high-κ oxides", "design": {"base": "Hf", "second": "Al", "second_percent": 7, "third": "Zr", "third_percent": 6, "fourth": "Sr", "fourth_percent": 29, "nitrogen": 0}, "nominal_atomic_percent": {"Al": 2.62, "Hf": 21.68, "O": 62.62, "Sr": 10.84, "Zr": 2.24}, "method": "One cell of this glass, which learned potentials quenched from the melt and DFT then relaxed. One cell's values scatter about the glass's. Springs kept the hot anions from pairing. So fast a quench leaves more disorder than a real glass has, and the composition may really crystallise or unmix. VASP then calculated the cells in r²SCAN+rVV10 at one k-point, without spin. A learned potential proposes how the ions follow a strain or a field, and directions in which it slides are pinned. That can leave one cell's modulus a fifth too high. The moduli are Voigt's averages, an upper bound. Neighbours are counted within 1.32 times the cation's usual distance to its three nearest anions, and their means are over the cations. The mean bond length averages each kind of bond's median. The formation energy is from the elements' crystals and molecules, with no correction. The electrons' responses are plain r²SCAN's. The spectrum is of independent electrons on a finer mesh, with the empty bands raised by HSE06's shift. Tauc's line is fitted where α is 30,000 to 200,000 per cm, and no gap is given where it ends well below the cells' lowest transitions. The index is at 633 nm, from ε∞ in a finite field, with that spectrum's dispersion.", "check_against_measurements": {"summary": "Against measurements on dense films and bulk glasses of oxides and oxynitrides, this method's mean error, and its root-mean-square error in a change, were: density 1% low and 5% (45 cases); Young's modulus 18% low and 21% (29 cases); index 1% high and 3% (34 cases); dielectric constant κ 3% low and 37% (76 cases); Tauc gap 13% low and 23% (31 cases, and 1 with no value). Over amorphous materials of all sorts, they were 1% high and 2% for 50 bond lengths, and 1% high and 13% for 53 coordination numbers. No formation energy or thermal conductivity was compared.", "properties": {"density": {"bar": "met", "least_change_taken_as_resolved": "12%"}, "Young's modulus": {"bar": "missed, with an error in a change of 21% (23% among films), against a bar of 11% and 64% for predicting no change", "least_change_taken_as_resolved": "26%"}, "refractive index": {"bar": "missed, with an error in a change of 4.1% among films, against a bar of 3.5% and 19% for predicting no change", "least_change_taken_as_resolved": "7%"}, "dielectric constant κ": {"bar": "missed, with an error in a change of 37% (45% among films), against a bar of 15% and 90% for predicting no change", "least_change_taken_as_resolved": "57%"}, "Tauc gap": {"bar": "missed, with an error in a change of 23%, against a bar of 9% and 39% for predicting no change", "least_change_taken_as_resolved": "26%"}, "mean bond length": {"bar": "missed, with an error in a change of 2.7% among films, against a bar of 2% and 22% for predicting no change", "least_change_taken_as_resolved": "4%"}, "mean coordination number": {"bar": "missed, with an error in a change of 13% (15% among films), against a bar of 10% and 69% for predicting no change", "least_change_taken_as_resolved": "17%"}}}, "atoms_in_the_cell": {"Al": 2, "Hf": 22, "O": 62, "Sr": 11, "Zr": 2}, "density_g_per_cm3": 7.392, "youngs_modulus_gpa": 106.119, "mean_coordination": 6.243, "mean_bond_length_angstrom": 2.257, "formation_energy_ev_per_atom": -3.618, "bulk_modulus_gpa": 77.992, "shear_modulus_gpa": 41.673, "failures": [], "structure_from_the_learned_potential": {"cubic_cell_side_angstrom": 11.162, "positions_angstrom": {"Al": [[6.498, 1.647, 8.109], [2.962, 1.659, 4.502]], "Hf": [[1.499, 1.717, 11.085], [9.204, 4.813, 4.027], [3.318, 3.996, 2.338], [6.508, 3.757, 1.922], [9.664, 7.934, 1.503], [9.379, 1.683, 10.072], [4.305, 9.619, 3.673], [10.195, 1.406, 2.494], [7.439, 10.933, 1.651], [10.904, 9.972, 9.51], [2.678, 5.585, 7.356], [4.483, 1.177, 1.953], [1.051, 4.052, 5.077], [5.596, 6.873, 9.664], [8.704, 10.383, 7.23], [8.456, 5.586, 10.414], [0.351, 3.953, 8.943], [10.799, 1.55, 6.308], [1.22, 9.777, 1.669], [7.858, 9.163, 9.98], [4.401, 6.86, 1.552], [10.041, 10.209, 4.451]], "O": [[4.375, 2.561, 3.58], [1.651, 2.008, 5.948], [2.678, 5.909, 1.923], [2.807, 10.704, 7.803], [5.247, 5.634, 0.125], [5.364, 10.549, 1.987], [6.864, 10.594, 10.921], [8.652, 0.318, 3.303], [4.116, 1.248, 5.828], [2.8, 5.134, 5.244], [5.08, 5.08, 2.714], [1.961, 3.006, 3.575], [6.906, 0.031, 7.44], [5.939, 9.971, 4.738], [10.317, 2.434, 8.089], [0.788, 4.642, 7.028], [8.998, 1.028, 0.805], [9.867, 5.166, 8.938], [0.079, 0.695, 10.021], [6.548, 2.7, 6.709], [7.988, 9.057, 2.104], [7.014, 5.568, 8.966], [7.377, 3.891, 3.733], [2.868, 8.869, 2.303], [10.046, 6.424, 0.154], [0.128, 5.433, 4.034], [4.859, 1.438, 8.779], [3.276, 0.836, 0.364], [2.119, 3.449, 0.792], [9.056, 0.655, 5.86], [7.696, 2.322, 9.226], [4.687, 3.078, 1.069], [0.544, 7.804, 1.625], [8.765, 9.134, 5.624], [0.35, 9.02, 5.176], [11.109, 0.752, 4.302], [6.531, 1.667, 2.124], [9.036, 6.454, 2.81], [10.013, 3.317, 2.662], [0.753, 8.553, 8.531], [9.003, 10.997, 9.22], [9.726, 9.177, 10.979], [8.598, 5.816, 5.611], [3.2, 9.22, 5.321], [5.102, 7.794, 3.156], [6.08, 8.743, 8.972], [10.823, 3.131, 10.734], [1.877, 5.264, 9.298], [3.186, 0.3, 3.336], [4.152, 7.906, 10.976], [1.368, 9.73, 10.888], [3.642, 3.721, 7.428], [0.705, 0.741, 1.563], [10.954, 10.739, 7.291], [9.043, 8.676, 8.357], [4.268, 6.411, 8.276], [1.846, 7.285, 6.657], [1.963, 2.436, 9.184], [7.862, 4.263, 0.592], [10.227, 3.309, 5.41], [10.531, 9.705, 2.593], [7.519, 7.374, 10.853]], "Sr": [[1.832, 7.273, 4.06], [4.418, 10.255, 10.331], [10.282, 7.048, 6.973], [4.997, 9.819, 6.928], [1.659, 7.328, 10.535], [4.103, 3.809, 9.948], [6.805, 1.171, 4.833], [0.186, 4.898, 1.459], [8.36, 4.057, 7.339], [7.317, 7.826, 4.132], [5.129, 4.098, 5.405]], "Zr": [[3.222, 1.659, 7.581], [1.598, 9.326, 6.778]]}}, "structure_relaxed_by_dft": {"cubic_cell_side_angstrom": 11.118, "positions_angstrom": {"Al": [[6.452, 1.653, 8.086], [2.935, 1.635, 4.472]], "Hf": [[1.483, 1.712, 11.03], [9.165, 4.778, 4.013], [3.299, 3.991, 2.331], [6.484, 3.758, 1.888], [9.635, 7.929, 1.515], [9.335, 1.689, 10.037], [4.301, 9.572, 3.656], [10.154, 1.38, 2.486], [7.405, 10.897, 1.66], [10.852, 9.921, 9.471], [2.684, 5.558, 7.319], [4.463, 1.174, 1.94], [1.051, 4.03, 5.051], [5.587, 6.847, 9.628], [8.659, 10.343, 7.203], [8.447, 5.582, 10.37], [0.365, 3.934, 8.902], [10.752, 1.538, 6.292], [1.254, 9.765, 1.684], [7.817, 9.142, 9.945], [4.371, 6.857, 1.558], [9.975, 10.165, 4.426]], "O": [[4.345, 2.543, 3.582], [1.645, 2.0, 5.915], [2.649, 5.892, 1.898], [2.802, 10.642, 7.808], [5.236, 5.602, 0.142], [5.349, 10.504, 2.004], [6.814, 10.56, 10.89], [8.595, 0.329, 3.311], [4.084, 1.155, 5.788], [2.801, 5.103, 5.191], [5.055, 5.073, 2.711], [1.932, 2.977, 3.538], [6.86, 0.045, 7.412], [5.934, 9.923, 4.719], [10.259, 2.426, 8.071], [0.797, 4.604, 7.0], [8.968, 1.008, 0.806], [9.843, 5.156, 8.897], [0.062, 0.689, 9.982], [6.491, 2.708, 6.682], [7.961, 9.017, 2.139], [7.0, 5.541, 8.931], [7.334, 3.868, 3.713], [2.919, 8.799, 2.24], [10.043, 6.434, 0.144], [0.116, 5.421, 4.028], [4.828, 1.438, 8.77], [3.265, 0.841, 0.351], [2.116, 3.44, 0.776], [9.008, 0.656, 5.839], [7.647, 2.329, 9.198], [4.673, 3.071, 1.071], [0.553, 7.8, 1.687], [8.726, 9.071, 5.617], [0.341, 8.985, 5.14], [11.066, 0.745, 4.3], [6.508, 1.674, 2.097], [9.006, 6.41, 2.785], [9.972, 3.292, 2.662], [0.764, 8.501, 8.504], [8.942, 10.963, 9.187], [9.676, 9.151, 10.951], [8.51, 5.788, 5.587], [3.178, 9.176, 5.295], [5.08, 7.733, 3.199], [6.075, 8.707, 8.913], [10.796, 3.116, 10.703], [1.901, 5.241, 9.26], [3.134, 0.275, 3.292], [4.149, 7.872, 10.907], [1.361, 9.695, 10.862], [3.646, 3.702, 7.372], [0.718, 0.748, 1.556], [10.901, 10.703, 7.266], [9.049, 8.651, 8.35], [4.286, 6.396, 8.198], [1.825, 7.24, 6.608], [1.946, 2.42, 9.122], [7.878, 4.238, 0.583], [10.175, 3.304, 5.394], [10.486, 9.73, 2.557], [7.483, 7.349, 10.822]], "Sr": [[1.819, 7.242, 4.039], [4.369, 10.226, 10.237], [10.242, 7.024, 6.935], [4.98, 9.759, 6.894], [1.634, 7.288, 10.529], [4.092, 3.778, 9.907], [6.748, 1.177, 4.826], [0.173, 4.884, 1.465], [8.322, 4.038, 7.317], [7.287, 7.74, 4.15], [5.184, 4.193, 5.338]], "Zr": [[3.217, 1.647, 7.534], [1.593, 9.281, 6.748]]}}, "run_times": ["melt and quench on the learned potential PET-MAD-S 1.6, 6 runs (99 atoms): 5,068 to 9,404 s each on 4 vCPUs (AMD EPYC).", "r²SCAN+rVV10 relaxation in VASP, 6 runs (99 atoms): 296 to 876 s each on 16 vCPUs (Intel Xeon).", "r²SCAN response to a field in VASP, 4 runs (99 atoms): 1,063 to 2,208 s each on 16 vCPUs (AMD EPYC, Intel Xeon).", "r²SCAN+rVV10 force constants in VASP, 4 runs (99 atoms): 780 to 1,617 s each on 16 vCPUs (AMD EPYC).", "r²SCAN+rVV10 elastic constants in VASP, 6 runs (99 atoms): 918 to 1,954 s each on 16 vCPUs (AMD EPYC, Intel Xeon).", "HSE06 levels in VASP, 4 runs (99 atoms): 208 to 279 s each on 16 vCPUs (AMD EPYC, Intel Xeon).", "r²SCAN optical spectrum in VASP, 4 runs (99 atoms): 511 to 1,032 s each on 16 vCPUs (AMD EPYC, Intel Xeon)."]}